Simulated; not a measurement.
{"formula": "ReO2F3", "space_group": "P2_1/c", "property": "infrared spectrum", "method": {"name": "r²SCAN+rVV10, from the harmonic vibrations at Γ and the Born charges, with the response to a field in r²SCAN", "program": "dft", "known_error": "In our tests of r²SCAN on 200 measured infrared and Raman lines of 41 crystals, half of the frequencies were within 1.6% and nine in ten within 7%, soft ones worst, but no intensity was compared with a measurement."}, "notes": ["By symmetry, the optical modes are 18Ag + 18Bg, seen in Raman spectra alone; and 17Au + 16Bu, seen in infrared spectra alone.", "Only a few kinds of bond are examined in naming a mode's motion, so it may also stretch others.", "The lines are at their harmonic, transverse frequencies. Stability away from Γ wasn't calculated. Intensities are areas, averaged over directions and for a mole of the formula as it's written. A relative one has the largest as 100, and is null where symmetry forbids the line. Brackets give the direction of the field that is absorbed. Only the main shares of the kinetic energy are given.", "The values leave out spin–orbit coupling.", "The remaining notes are on the crystal's structure and ground state.", "The gap of a halide in r²SCAN+rVV10 is typically 25 to 35% too narrow, by our tests.", "With spin–orbit coupling a gap in r²SCAN+rVV10 is usually too narrow, so it needn't be nearer the real one than the gap without."], "caution": "Some of these results are doubtful; see the notes after them.", "structure": {"cell": {"a": 5.363, "b": 4.817, "c": 12.336, "beta": 99.04}, "sites": [["Re", "4e", 0.1813, 0.2208, 0.3682], ["O", "4e", 0.2444, 0.0882, 0.9826], ["O", "4e", 0.3432, 0.5716, 0.9024], ["F", "4e", 0.0445, 0.0408, 0.2125], ["F", "4e", 0.1332, 0.6002, 0.1098], ["F", "4e", 0.4038, 0.1199, 0.7883]], "relaxed_in": "r²SCAN+rVV10", "starting_structure": "a calculated one from the Materials Project"}, "values": {"infrared_active_lines": 33, "strongest_line_cm-1": 1028, "its_intensity_km_per_mol": 271, "total_intensity_km_per_mol": 1556, "highest_polar_longitudinal_frequency_cm-1": 1080, "lines": [{"frequency_cm-1": 37, "symmetry": "Ag", "relative_intensity": null, "raman_active": true, "kinetic_energy": "Re 69%, F 21%"}, {"frequency_cm-1": 46, "symmetry": "Bg", "relative_intensity": null, "raman_active": true, "kinetic_energy": "Re 68%, F 24%"}, {"frequency_cm-1": 46, "symmetry": "Au (∥ b)", "relative_intensity": 0, "raman_active": false, "kinetic_energy": "Re 60%, O 22%, F 18%"}, {"frequency_cm-1": 49, "symmetry": "Bg", "relative_intensity": null, "raman_active": true, "kinetic_energy": "Re 68%, F 20%"}, {"frequency_cm-1": 67, "symmetry": "Ag", "relative_intensity": null, "raman_active": true, "kinetic_energy": "Re 63%, O 19%, F 18%"}, {"frequency_cm-1": 88, "symmetry": "Au (∥ b)", "relative_intensity": 2, "raman_active": false, "kinetic_energy": "F 52%, O 24%, Re 24%"}, {"frequency_cm-1": 88, "symmetry": "Bu (⊥ b)", "relative_intensity": 0, "raman_active": false, "kinetic_energy": "Re 65%, O 21%"}, {"frequency_cm-1": 98, "symmetry": "Bg", "relative_intensity": null, "raman_active": true, "kinetic_energy": "Re 61%, O 21%, F 19%"}, {"frequency_cm-1": 98, "symmetry": "Ag", "relative_intensity": null, "raman_active": true, "kinetic_energy": "F 60%, Re 22%, O 18%"}, {"frequency_cm-1": 101, "symmetry": "Au (∥ b)", "relative_intensity": 3, "raman_active": false, "kinetic_energy": "F 61%, O 25%"}, {"frequency_cm-1": 123, "symmetry": "Ag", "relative_intensity": null, "raman_active": true, "kinetic_energy": "F 59%, Re 23%, O 17%"}, {"frequency_cm-1": 130, "symmetry": "Bu (⊥ b)", "relative_intensity": 0, "raman_active": false, "kinetic_energy": "F 79%, O 18%"}, {"frequency_cm-1": 131, "symmetry": "Bg", "relative_intensity": null, "raman_active": true, "kinetic_energy": "F 72%, O 16%"}, {"frequency_cm-1": 137, "symmetry": "Au (∥ b)", "relative_intensity": 18, "raman_active": false, "kinetic_energy": "O 66%, F 17%, Re 16%"}, {"frequency_cm-1": 139, "symmetry": "Bu (⊥ b)", "relative_intensity": 0, "raman_active": false, "kinetic_energy": "F 54%, O 45%"}, {"frequency_cm-1": 148, "symmetry": "Ag", "relative_intensity": null, "raman_active": true, "kinetic_energy": "O 54%, F 27%, Re 20%"}, {"frequency_cm-1": 159, "symmetry": "Au (∥ b)", "relative_intensity": 11, "raman_active": false, "kinetic_energy": "F 55%, Re 30%"}, {"frequency_cm-1": 161, "symmetry": "Bg", "relative_intensity": null, "raman_active": true, "kinetic_energy": "F 62%, O 36%"}, {"frequency_cm-1": 169, "symmetry": "Ag", "relative_intensity": null, "raman_active": true, "kinetic_energy": "F 48%, O 36%, Re 15%"}, {"frequency_cm-1": 169, "symmetry": "Bu (⊥ b)", "relative_intensity": 0, "raman_active": false, "kinetic_energy": "O 60%, F 36%"}, {"frequency_cm-1": 173, "symmetry": "Bg", "relative_intensity": null, "raman_active": true, "kinetic_energy": "O 63%, F 35%"}, {"frequency_cm-1": 208, "symmetry": "Au (∥ b)", "relative_intensity": 40, "raman_active": false, "kinetic_energy": "F 80%, Re 16%"}, {"frequency_cm-1": 210, "symmetry": "Ag", "relative_intensity": null, "raman_active": true, "kinetic_energy": "F 79%, Re 15%"}, {"frequency_cm-1": 212, "symmetry": "Bu (⊥ b)", "relative_intensity": 17, "raman_active": false, "kinetic_energy": "F 83%"}, {"frequency_cm-1": 222, "symmetry": "Ag", "relative_intensity": null, "raman_active": true, "kinetic_energy": "F 80%"}, {"frequency_cm-1": 222, "symmetry": "Au (∥ b)", "relative_intensity": 3, "raman_active": false, "kinetic_energy": "F 80%"}, {"frequency_cm-1": 231, "symmetry": "Bg", "relative_intensity": null, "raman_active": true, "kinetic_energy": "F 85%"}, {"frequency_cm-1": 257, "symmetry": "Au (∥ b)", "relative_intensity": 2, "raman_active": false, "kinetic_energy": "F 76%, Re 15%"}, {"frequency_cm-1": 259, "symmetry": "Ag", "relative_intensity": null, "raman_active": true, "kinetic_energy": "F 74%, Re 17%"}, {"frequency_cm-1": 277, "symmetry": "Bu (⊥ b)", "relative_intensity": 5, "raman_active": false, "kinetic_energy": "F 63%, Re 20%, O 17%"}, {"frequency_cm-1": 281, "symmetry": "Au (∥ b)", "relative_intensity": 1, "raman_active": false, "kinetic_energy": "F 61%, O 38%"}, {"frequency_cm-1": 281, "symmetry": "Bg", "relative_intensity": null, "raman_active": true, "kinetic_energy": "F 60%, O 24%, Re 17%"}, {"frequency_cm-1": 287, "symmetry": "Ag", "relative_intensity": null, "raman_active": true, "kinetic_energy": "F 61%, O 38%"}, {"frequency_cm-1": 295, "symmetry": "Bu (⊥ b)", "relative_intensity": 13, "raman_active": false, "kinetic_energy": "F 69%, O 22%"}, {"frequency_cm-1": 297, "symmetry": "Bg", "relative_intensity": null, "raman_active": true, "kinetic_energy": "F 63%, O 27%"}, {"frequency_cm-1": 306, "symmetry": "Bu (⊥ b)", "relative_intensity": 18, "raman_active": false, "kinetic_energy": "O 48%, F 39%"}, {"frequency_cm-1": 329, "symmetry": "Au (∥ b)", "relative_intensity": 0, "raman_active": false, "kinetic_energy": "O 61%, F 32%"}, {"frequency_cm-1": 331, "symmetry": "Bg", "relative_intensity": null, "raman_active": true, "kinetic_energy": "F 49%, O 42%"}, {"frequency_cm-1": 337, "symmetry": "Bu (⊥ b)", "relative_intensity": 3, "raman_active": false, "kinetic_energy": "F 51%, O 47%"}, {"frequency_cm-1": 342, "symmetry": "Bg", "relative_intensity": null, "raman_active": true, "kinetic_energy": "F 55%, O 42%"}, {"frequency_cm-1": 344, "symmetry": "Ag", "relative_intensity": null, "raman_active": true, "kinetic_energy": "O 63%, F 31%"}, {"frequency_cm-1": 360, "symmetry": "Au (∥ b)", "relative_intensity": 0, "raman_active": false, "kinetic_energy": "F 73%, O 27%"}, {"frequency_cm-1": 360, "symmetry": "Bu (⊥ b)", "relative_intensity": 1, "raman_active": false, "kinetic_energy": "F 83%, O 17%"}, {"frequency_cm-1": 362, "symmetry": "Ag", "relative_intensity": null, "raman_active": true, "kinetic_energy": "F 69%, O 31%"}, {"frequency_cm-1": 366, "symmetry": "Bg", "relative_intensity": null, "raman_active": true, "kinetic_energy": "F 72%, O 27%"}, {"frequency_cm-1": 411, "symmetry": "Au (∥ b)", "relative_intensity": 0, "raman_active": false, "kinetic_energy": "O 89%"}, {"frequency_cm-1": 411, "symmetry": "Bu (⊥ b)", "relative_intensity": 3, "raman_active": false, "kinetic_energy": "O 87%"}, {"frequency_cm-1": 417, "symmetry": "Ag", "relative_intensity": null, "raman_active": true, "kinetic_energy": "O 89%"}, {"frequency_cm-1": 418, "symmetry": "Bg", "relative_intensity": null, "raman_active": true, "kinetic_energy": "O 90%"}, {"frequency_cm-1": 427, "symmetry": "Ag", "relative_intensity": null, "raman_active": true, "kinetic_energy": "F 87%"}, {"frequency_cm-1": 428, "symmetry": "Au (∥ b)", "relative_intensity": 32, "raman_active": false, "kinetic_energy": "F 89%"}, {"frequency_cm-1": 468, "symmetry": "Bu (⊥ b)", "relative_intensity": 76, "raman_active": false, "kinetic_energy": "F 98%"}, {"frequency_cm-1": 508, "symmetry": "Bg", "relative_intensity": null, "raman_active": true, "kinetic_energy": "F 97%"}, {"frequency_cm-1": 676, "symmetry": "Ag", "relative_intensity": null, "raman_active": true, "kinetic_energy": "F 90%"}, {"frequency_cm-1": 678, "symmetry": "Au (∥ b)", "relative_intensity": 11, "raman_active": false, "kinetic_energy": "F 89%"}, {"frequency_cm-1": 684, "symmetry": "Bg", "relative_intensity": null, "raman_active": true, "kinetic_energy": "F 91%"}, {"frequency_cm-1": 687, "symmetry": "Bu (⊥ b)", "relative_intensity": 87, "raman_active": false, "kinetic_energy": "F 89%"}, {"frequency_cm-1": 700, "symmetry": "Bu (⊥ b)", "relative_intensity": 46, "raman_active": false, "kinetic_energy": "F 94%"}, {"frequency_cm-1": 710, "symmetry": "Ag", "relative_intensity": null, "raman_active": true, "kinetic_energy": "F 93%"}, {"frequency_cm-1": 712, "symmetry": "Au (∥ b)", "relative_intensity": 14, "raman_active": false, "kinetic_energy": "F 94%"}, {"frequency_cm-1": 719, "symmetry": "Bg", "relative_intensity": null, "raman_active": true, "kinetic_energy": "F 90%"}, {"frequency_cm-1": 1028, "symmetry": "Bu (⊥ b)", "relative_intensity": 24, "raman_active": false, "kinetic_energy": "O 90%", "motion": "stretches Re–O"}, {"frequency_cm-1": 1028, "symmetry": "Au (∥ b)", "relative_intensity": 100, "raman_active": false, "kinetic_energy": "O 91%", "motion": "stretches Re–O"}, {"frequency_cm-1": 1028, "symmetry": "Ag", "relative_intensity": null, "raman_active": true, "kinetic_energy": "O 91%", "motion": "stretches Re–O"}, {"frequency_cm-1": 1034, "symmetry": "Bg", "relative_intensity": null, "raman_active": true, "kinetic_energy": "O 90%", "motion": "stretches Re–O"}, {"frequency_cm-1": 1065, "symmetry": "Bu (⊥ b)", "relative_intensity": 42, "raman_active": false, "kinetic_energy": "O 94%", "motion": "stretches Re–O"}, {"frequency_cm-1": 1075, "symmetry": "Ag", "relative_intensity": null, "raman_active": true, "kinetic_energy": "O 94%", "motion": "stretches Re–O"}, {"frequency_cm-1": 1075, "symmetry": "Bg", "relative_intensity": null, "raman_active": true, "kinetic_energy": "O 94%", "motion": "stretches Re–O"}, {"frequency_cm-1": 1077, "symmetry": "Au (∥ b)", "relative_intensity": 0, "raman_active": false, "kinetic_energy": "O 94%", "motion": "stretches Re–O"}]}, "ground_state": {"method": "r²SCAN+rVV10", "program": "dft", "energy_above_hull_meV_per_atom": 0, "magnetic_order": "none"}, "notes_on_the_results": {"notes": ["The second strongest line, at 687 cm⁻¹, is 87% as strong as the strongest, so a small error could make them change places.", "The Born charges, as means over directions and each element's atoms, are 4.70 for Re, −0.85 for O and −1.00 for F. A line's dipole needn't follow from the mean Born charges, since their principal values run from −1.77 to −0.30 for O and from −2.92 to −0.34 for F."]}, "run_times": {"this_property": ["r²SCAN+rVV10 finite-difference Γ-point phonons with their ground state (24 atoms, 32 k-points): 2.4 min on 16 vCPUs (AMD EPYC).", "r²SCAN DFPT permittivity and Born charges with their ground state (24 atoms, 32 k-points, further k-points of its own for the field's response): 14 s on 16 vCPUs (AMD EPYC).", "Together these used 43 vCPU-minutes."]}}